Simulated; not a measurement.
{"material": "amorphous SiO₂/largely crystalline HfO₂ with an oxide layer of 75% Pb and 25% Sm", "family": "dipole layers between amorphous silica and largely crystalline hafnia", "design": {"dopant": "Pb", "codopant": "Sm", "share": 25}, "added_cations_1e14_per_cm2": {"Pb": 5.44, "Sm": 1.81}, "method": "Learned potentials made this structure. NEP89 quenched the two films, and PET-MAD relaxed them, and then, with every mass set to 25 u, melted the middle of the stack at 5000 K, held it at 3200 K for 4.5 ps, cooled it to 1400 K in 9 ps and then to 100 K, and relaxed it. r²SCAN in our DFT code at 500 eV (PAW, Γ point, dipole correction) then relaxed it for up to 12 steps, towards 0.12 eV/Å. Atoms tagged 0 stayed where the potentials put them, and those tagged 2 moved as one body. The undoped stacks' and crystalline oxides' values were calculated beforehand in our DFT code, with the same PAW files. A threshold shift is the vacuum step of a blank, which is the same stack with a layer of HfO₂, less this stack's. The learned potential is poor for open 4f shells, so it melted Y in place of Sm, and only the DFT relaxation tells the two apart. There Sm is trivalent, with its 4f electrons held in the core, so their levels are left out of the gap.", "check_against_measurements": "This method missed its check: for six elements, differences between mean shifts were 0.32 V off, where 0.25 was allowed and predicting no change gives 0.44. That supports a large change's direction, and not its size. The other quantities are unchecked. No measured shift was compared for Pb. No measured shift was compared for Sm.", "limits": "There is no silicon channel, gate metal or fixed charge, and the layer was put at the interface by hand. The potentials have no explicit long-range electrostatics. PET-MAD's energies favour large dipoles more than r²SCAN's do, so it probably exaggerates differences between layers. The slab's free faces can set its gap. The melt's height is fixed by an assumed volume for each oxide, which the added thickness mostly repeats.", "note": "This is one small glass. Its step scatters from glass to glass by 0.6 to 1.2 V, depending on the layer, so only the mean of many is a prediction. A state's shares are as our DFT code divides it among the atoms, and another division would give other shares.", "caution": "Some of these results are doubtful; see the notes after them.", "zero_of_the_shifts": "The blank only adds HfO₂ to HfO₂, which should shift nothing, yet its vacuum step lies 0.26 ± 0.05 V from that of the stack with no layer, for an unknown cause. So the zero of these shifts is unsure by about that much, and those from the blank were mostly more negative than the measured ones.", "threshold_shift_of_all_cells_V": {"mean": -0.701, "standard_error": 0.072, "cells": 126, "mean_from_the_stack_with_no_layer": -0.436}, "r2SCAN": {"vacuum_step_hafnia_less_silica_eV": -0.426, "slab_gap_eV": 3.277, "highest_filled_state_shares": {"O": 0.95, "Si": 0.0, "Hf": 0.04, "Sm": 0.0, "Pb": 0.0}, "lowest_empty_state_shares": {"O": 0.41, "Si": 0.0, "Hf": 0.58, "Sm": 0.0, "Pb": 0.01}, "threshold_shift_V": -0.869, "largest_force_left_eV_per_angstrom": 0.211, "dopants": {"Pb": {"effective_coordination_number": 3.27, "oxygen_bond_angstrom": 2.347, "share_of_its_oxygens_on_Si": 0.5, "share_of_its_oxygens_on_Hf": 0.61}, "Sm": {"effective_coordination_number": 5.3, "oxygen_bond_angstrom": 2.319, "share_of_its_oxygens_on_Si": 0.67, "share_of_its_oxygens_on_Hf": 0.56}}, "Si_O_Si_bridges": 41, "oxygens_on_one_Si": 14, "O_O_bonds": 0}, "structure_from_the_learned_potentials": {"cell_angstrom": [10.5, 10.5, 30.0], "elements": "O O Si O O O O Si O O O Si O O O Si O Si Si O O O O O O O Si O Si Si O O O Si O O Si O Si O Si O O O O Si O O Si O Si O O O O Si O O Si O O Si Si O O Si Si O Si Si O O O O Hf O O O O O O O O O Hf Hf O Hf Hf O O Hf O Hf O O O Hf O Hf Hf O O O O O O Hf Hf O O O Hf Hf O O Hf O Hf O O Hf O O O Hf O O O O Hf Hf O Hf O O O Hf O O O O Hf Hf Sm Pb Pb Sm O O O Pb Pb O O O O Pb O Pb O", "tags": "10001001100001100100101100100110101011111001100111110011100001001111001122121112221222121112211211212121222122111212121122221221111222112111212111111111111111111", "positions_angstrom": [[6.426, 9.28, 10.073], [10.329, 9.98, 5.692], [3.38, 1.358, 6.395], [6.757, 5.049, 8.589], [0.757, 9.221, 10.117], [6.169, 8.656, 5.892], [4.841, 9.188, 8.074], [3.656, 8.897, 12.164], [6.972, 2.789, 10.247], [3.032, 5.545, 5.467], [8.821, 7.913, 5.768], [7.364, 7.682, 6.435], [7.902, 3.769, 6.62], [7.53, 8.837, 12.823], [2.901, 2.268, 10.595], [0.332, 0.782, 6.51], [10.494, 8.426, 7.8], [3.971, 2.139, 9.453], [10.331, 9.633, 8.889], [9.469, 2.91, 8.616], [8.941, 4.556, 10.863], [4.723, 3.605, 9.216], [6.335, 5.169, 11.023], [4.989, 0.845, 9.883], [10.488, 4.592, 6.912], [1.016, 7.548, 5.501], [10.0, 3.616, 10.034], [3.54, 8.05, 6.129], [9.413, 3.357, 7.055], [4.624, 3.939, 16.519], [9.634, 1.566, 13.81], [0.295, 0.471, 8.114], [0.566, 0.245, 12.192], [10.304, 8.426, 6.17], [4.396, 7.706, 12.972], [1.853, 0.997, 6.074], [0.712, 9.246, 11.716], [5.877, 4.017, 15.445], [9.363, 0.749, 15.259], [7.222, 3.968, 13.096], [0.341, 1.762, 12.681], [9.912, 2.078, 6.188], [6.963, 6.157, 6.132], [3.493, 5.063, 16.07], [0.76, 4.556, 9.422], [3.625, 4.202, 6.233], [1.872, 6.428, 7.632], [2.062, 8.628, 12.325], [7.719, 8.589, 9.417], [3.896, 9.0, 10.559], [6.187, 4.104, 9.771], [1.708, 2.349, 13.351], [3.558, 1.579, 8.002], [3.666, 2.724, 5.543], [5.103, 2.467, 13.341], [4.958, 9.727, 9.587], [4.272, 10.196, 12.926], [4.324, 0.111, 5.928], [2.386, 6.914, 6.148], [5.187, 4.408, 6.6], [7.48, 7.823, 8.035], [8.466, 7.796, 12.097], [4.714, 9.126, 6.473], [2.556, 3.998, 7.456], [10.044, 8.257, 12.282], [7.716, 4.969, 11.88], [5.718, 3.909, 13.818], [10.469, 2.624, 11.288], [6.7, 4.818, 6.977], [1.29, 4.928, 7.868], [8.293, 7.56, 10.501], [8.78, 9.813, 9.296], [6.471, 5.722, 24.469], [1.221, 8.476, 22.708], [1.176, 3.492, 19.808], [1.213, 5.748, 22.517], [2.358, 8.177, 15.214], [4.462, 7.38, 19.574], [7.86, 0.142, 15.52], [4.725, 8.478, 22.697], [4.723, 0.502, 22.512], [6.471, 0.472, 24.464], [5.046, 4.35, 18.013], [2.968, 5.723, 24.463], [9.974, 9.596, 23.006], [8.219, 1.758, 24.101], [8.086, 3.789, 18.998], [8.22, 7.007, 24.099], [1.242, 0.184, 20.332], [6.593, 9.418, 20.808], [8.629, 6.943, 19.591], [4.721, 1.76, 24.095], [4.72, 3.226, 22.706], [4.895, 9.345, 19.835], [1.964, 3.092, 17.935], [9.971, 8.16, 24.533], [6.458, 4.646, 20.912], [6.454, 0.228, 17.096], [6.469, 8.163, 24.52], [3.12, 6.583, 20.794], [4.721, 7.012, 24.09], [2.334, 0.407, 16.142], [6.469, 2.913, 24.53], [2.451, 1.764, 19.965], [1.217, 3.223, 22.706], [9.968, 5.718, 24.469], [8.227, 8.472, 22.708], [8.414, 9.127, 19.618], [9.966, 4.342, 22.999], [9.967, 2.911, 24.526], [1.718, 10.15, 18.425], [0.247, 4.864, 18.477], [8.296, 5.143, 20.423], [2.967, 4.344, 22.999], [5.186, 10.495, 15.573], [2.974, 8.162, 24.52], [3.629, 6.536, 14.565], [9.974, 0.47, 24.478], [8.832, 2.114, 18.22], [2.792, 4.649, 20.666], [2.968, 2.912, 24.526], [2.974, 9.595, 22.995], [8.226, 0.497, 22.521], [4.722, 5.747, 22.513], [1.554, 7.202, 19.886], [1.219, 1.759, 24.098], [2.975, 0.471, 24.462], [6.868, 2.084, 17.474], [6.432, 8.937, 18.252], [5.31, 7.344, 15.564], [2.92, 1.308, 17.852], [6.471, 4.344, 23.0], [8.217, 3.219, 22.706], [1.218, 7.009, 24.097], [10.073, 4.37, 20.917], [4.667, 0.374, 18.475], [8.218, 5.747, 22.517], [0.08, 6.894, 18.677], [1.942, 5.75, 13.796], [3.014, 9.546, 20.819], [1.216, 0.5, 22.517], [8.132, 0.337, 18.697], [6.477, 9.595, 22.995], [1.199, 9.217, 16.61], [5.894, 8.966, 14.214], [2.674, 4.076, 11.97], [0.367, 7.072, 14.429], [3.595, 1.162, 14.482], [9.858, 8.75, 18.17], [10.367, 9.955, 15.369], [4.634, 5.043, 13.433], [6.623, 1.33, 11.797], [1.168, 4.371, 16.353], [0.856, 7.086, 16.886], [8.264, 6.284, 12.686], [9.699, 1.847, 16.442], [3.987, 2.442, 16.372], [6.05, 6.695, 17.593], [10.412, 1.842, 19.592], [5.746, 2.948, 19.587], [9.983, 9.648, 20.794]]}, "structure_after_r2SCAN": {"cell_angstrom": [10.5, 10.5, 30.0], "elements": "O O Si O O O O Si O O O Si O O O Si O Si Si O O O O O O O Si O Si Si O O O Si O O Si O Si O Si O O O O Si O O Si O Si O O O O Si O O Si O O Si Si O O Si Si O Si Si O O O O Hf O O O O O O O O O Hf Hf O Hf Hf O O Hf O Hf O O O Hf O Hf Hf O O O O O O Hf Hf O O O Hf Hf O O Hf O Hf O O Hf O O O Hf O O O O Hf Hf O Hf O O O Hf O O O O Hf Hf Sm Pb Pb Sm O O O Pb Pb O O O O Pb O Pb O", "tags": "10001001100001100100101100100110101011111001100111110011100001001111001122121112221222121112211211212121222122111212121122221221111222112111212111111111111111111", "positions_angstrom": [[6.453, 9.24, 10.076], [10.329, 9.98, 5.692], [3.38, 1.358, 6.395], [6.757, 5.049, 8.589], [0.787, 9.244, 10.097], [6.169, 8.656, 5.892], [4.841, 9.188, 8.074], [3.762, 8.747, 12.088], [7.016, 2.804, 10.212], [3.032, 5.545, 5.467], [8.821, 7.913, 5.768], [7.364, 7.682, 6.435], [7.902, 3.769, 6.62], [7.638, 8.935, 12.675], [2.984, 2.221, 10.647], [0.332, 0.782, 6.51], [10.494, 8.426, 7.8], [4.01, 2.106, 9.462], [10.331, 9.633, 8.889], [9.469, 2.91, 8.616], [9.022, 4.598, 10.838], [4.723, 3.605, 9.216], [6.386, 5.194, 10.994], [5.039, 0.817, 9.849], [10.488, 4.592, 6.912], [1.016, 7.548, 5.501], [10.024, 3.613, 10.004], [3.54, 8.05, 6.129], [9.413, 3.357, 7.055], [4.734, 3.866, 16.332], [9.677, 1.481, 13.61], [0.295, 0.471, 8.114], [0.893, 0.261, 12.183], [10.304, 8.426, 6.17], [4.49, 7.533, 12.859], [1.853, 0.997, 6.074], [0.844, 9.243, 11.698], [6.006, 4.021, 15.294], [9.456, 0.616, 15.035], [7.365, 4.017, 13.033], [0.444, 1.773, 12.578], [9.912, 2.078, 6.188], [6.963, 6.157, 6.132], [3.507, 4.842, 15.836], [0.784, 4.551, 9.408], [3.625, 4.202, 6.233], [1.872, 6.428, 7.632], [2.164, 8.52, 12.257], [7.748, 8.59, 9.403], [3.934, 8.904, 10.481], [6.197, 4.1, 9.769], [1.726, 2.503, 13.262], [3.558, 1.579, 8.002], [3.666, 2.724, 5.543], [5.411, 2.337, 13.223], [4.994, 9.708, 9.579], [4.436, 10.041, 12.802], [4.324, 0.111, 5.928], [2.386, 6.914, 6.148], [5.187, 4.408, 6.6], [7.48, 7.823, 8.035], [8.568, 7.853, 12.018], [4.714, 9.126, 6.473], [2.556, 3.998, 7.456], [10.13, 8.311, 12.247], [7.785, 5.026, 11.822], [5.846, 3.841, 13.676], [10.468, 2.552, 11.184], [6.7, 4.818, 6.977], [1.29, 4.928, 7.868], [8.411, 7.558, 10.43], [8.781, 9.839, 9.281], [6.959, 5.458, 24.12], [1.709, 8.212, 22.36], [1.556, 3.25, 19.491], [1.701, 5.484, 22.168], [2.575, 8.09, 15.063], [4.897, 7.086, 19.343], [7.93, 0.093, 15.302], [5.213, 8.213, 22.348], [5.212, 0.238, 22.163], [6.959, 0.207, 24.116], [5.165, 4.366, 17.796], [3.457, 5.459, 24.114], [10.462, 9.331, 22.657], [8.707, 1.494, 23.753], [8.814, 3.898, 18.36], [8.708, 6.743, 23.75], [1.695, -0.076, 20.022], [7.052, 9.149, 20.476], [9.095, 6.791, 19.313], [5.209, 1.496, 23.747], [5.208, 2.962, 22.358], [5.32, 9.069, 19.546], [2.152, 2.735, 17.588], [10.459, 7.896, 24.185], [6.987, 4.203, 20.522], [6.646, 0.158, 17.005], [6.957, 7.899, 24.172], [3.469, 6.34, 20.473], [5.209, 6.748, 23.742], [2.361, 0.363, 15.846], [6.957, 2.648, 24.181], [2.82, 1.542, 19.645], [1.705, 2.959, 22.357], [10.456, 5.454, 24.12], [8.715, 8.208, 22.36], [8.861, 8.949, 19.346], [10.454, 4.078, 22.65], [10.456, 2.646, 24.178], [2.136, 9.864, 18.123], [0.894, 4.763, 18.234], [8.75, 4.917, 20.016], [3.455, 4.08, 22.65], [5.248, 10.431, 15.547], [3.462, 7.898, 24.171], [3.679, 6.444, 14.477], [10.462, 0.206, 24.129], [9.116, 1.959, 18.033], [3.257, 4.379, 20.323], [3.456, 2.648, 24.177], [3.462, 9.331, 22.646], [8.714, 0.232, 22.172], [5.21, 5.483, 22.164], [2.02, 7.052, 19.478], [1.707, 1.495, 23.749], [3.463, 0.207, 24.114], [7.046, 1.986, 17.667], [6.629, 8.752, 17.896], [5.412, 7.068, 15.456], [3.236, 1.054, 17.524], [6.959, 4.08, 22.652], [8.705, 2.955, 22.357], [1.706, 6.745, 23.749], [10.491, 4.125, 20.58], [4.971, 0.208, 18.353], [8.706, 5.483, 22.168], [0.478, 6.72, 18.354], [1.996, 5.676, 13.633], [3.436, 9.294, 20.503], [1.704, 0.236, 22.168], [8.456, 0.072, 18.343], [6.965, 9.331, 22.646], [1.336, 9.114, 16.33], [6.025, 8.866, 14.209], [2.736, 4.234, 11.798], [0.288, 6.792, 14.277], [3.656, 1.145, 14.176], [10.283, 8.624, 17.838], [10.441, 9.812, 15.084], [4.639, 4.835, 13.26], [6.895, 1.264, 11.744], [1.263, 4.061, 16.063], [0.965, 6.85, 16.475], [8.307, 6.357, 12.629], [9.852, 1.689, 16.219], [4.28, 2.312, 16.187], [6.412, 6.406, 17.356], [10.738, 1.627, 19.318], [5.556, 2.821, 19.464], [10.45, 9.401, 20.471]]}, "notes_on_the_results": {"known_limit": "Where our DFT code holds a lanthanide's 4f shell in the core, it uses pslibrary's PAW files with an added f projector. That projector was set by agreement with VASP, so a repeat in VASP isn't wholly independent. "}, "run_times": ["melt and quench of 2 cells with the learned potential PET-MAD, 64 runs (161 atoms): 2,015 to 6,331 s each on 4 vCPUs (AMD EPYC, Intel Xeon).", "r²SCAN relaxation in our DFT code, 127 runs (161 atoms): 126 to 974 s each on 16 vCPUs (AMD EPYC, Intel Xeon).", "HSE06 single point in our DFT code, 4 runs (161 atoms): 677 to 1,255 s each on 16 vCPUs (AMD EPYC, Intel Xeon)."]}